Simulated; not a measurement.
{"formula": "FeGa2Se2S2", "space_group": "C2", "property": "band gap", "method": {"name": "HSE06, without phonons or spin–orbit coupling", "program": "dft", "known_error": "In our tests on 44 magnetic insulators of 3d metals, HSE06 missed the measured gap, mostly an edge of absorption, by 0.7 eV on average, and was usually too wide."}, "notes": ["Whether the gap is direct is judged in the zone of the magnetic cell, which is twice as large as the crystal's primitive cell and folds its bands.", "HSE06 can open a false gap in a magnetic chalcogenide, pnictide or intermetallic compound of V, Cr, Fe, Co or Ni that is really a metal, or make a real gap far too wide: in one of our tests three times the measured one.", "Excitations within a partly filled d shell can absorb light far below this gap.", "The remaining notes are on the crystal's structure and ground state.", "r²SCAN can choose the wrong magnetic order, or give one to a crystal that really has none."], "values": {"band_gap_eV": 2.71, "gap_type": "indirect", "least_direct_gap_eV": 2.93}, "structure": {"cell": {"a": 7.714, "b": 10.479, "c": 5.458, "beta": 133.68}, "sites": [["Fe", "2a", 0, 0, 0], ["Ga", "2a", 0, 0.492, 0], ["Ga", "2b", 0, 0.7375, 0.5], ["Se", "4c", 0.2355, 0.359, 0.4987], ["S", "4c", 0.2394, 0.6184, 0.9896]], "relaxed_in": "r²SCAN", "starting_structure": "a calculated one from the Open Quantum Materials Database"}, "ground_state": {"method": "r²SCAN", "program": "dft", "energy_above_hull_meV_per_atom": 18, "band_gap_eV": 0.65, "magnetic_order": "antiferromagnetic"}, "run_times": {"this_property": ["HSE06 single point with band energies (14 atoms, 24 k-points, bands at 5 k-points, spin-polarised): 86 s on 16 vCPUs (AMD EPYC)."]}}